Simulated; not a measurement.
{"formula": "ZrSe2S", "space_group": "P2_1/m", "property": "Seebeck coefficient against doping and temperature", "of": {"carriers": "electrons"}, "method": {"name": "Boltzmann equation at a constant relaxation time, on HSE06's bands with spin–orbit coupling, as our own script fitted them to its levels and r²SCAN's", "program": "The DFT code and BoltzTraP2 26.3.1", "known_error": "In our tests on 16 doped crystals with gaps under 1 eV in r²SCAN, it missed 66 measured coefficients by 20 μV/K in the median, and nine in ten by under 70. Our checks add no k-points between the lines that a note describes, so a value can occasionally be off by several times what they show, above all where many bands cross near an edge, as in a supercell."}, "notes": ["Each mass is that of one parabolic band with as many electrons and the same conductivity or Seebeck coefficient. Those are of the electrons alone, and count the undoped crystal's own among them.", "While one sign of carrier conducts, the coefficient depends on how the relaxation time changes with energy, and not on its length. The second set of values has scattering in proportion to the density of states, which in doped crystals missed measurements by more, nearly always falling short, and sometimes had the wrong sign.", "Doping only moves the Fermi level in the static crystal's bands, which is crude at 10²¹ per cm³. Phonon drag and polarons are left out, and whether the crystal can be so doped or so heated isn't calculated."], "caution": "Some of these results are doubtful; see the notes after them.", "values": {"net_doping_per_cm3": [1e+18, 1e+19, 1e+20, 1e+21], "seebeck_coefficient_microvolt_per_K": {"300 K": [-507, -314, -144, -45], "600 K": [-608, -410, -220, -87], "900 K": [-662, -470, -276, -120]}, "seebeck_coefficient_with_scattering_by_density_of_states_microvolt_per_K": {"300 K": [-436, -245, -106, 4], "600 K": [-550, -354, -174, -24], "900 K": [-602, -407, -216, -60]}, "seebeck_coefficient_by_axis_microvolt_per_K": {"best conducting": {"300 K": [-510, -316, -146, -45], "600 K": [-610, -412, -222, -86], "900 K": [-666, -470, -276, -118]}, "second": {"300 K": [-441, -245, -136, -63], "600 K": [-603, -406, -218, -137], "900 K": [-558, -494, -308, -185]}, "third": {"300 K": [-501, -307, -65, null], "600 K": [null, null, null, null], "900 K": [null, null, null, null]}}, "conductivity_over_relaxation_time_1e18_per_ohm_m_s": {"300 K": [0.092, 0.92, 9.0, 89], "600 K": [0.091, 0.91, 9.1, 88], "900 K": [0.091, 0.9, 8.9, 85]}, "conductivity_over_relaxation_time_by_axis_1e18_per_ohm_m_s": {"best conducting": {"300 K": [0.26, 2.6, 26, 260], "600 K": [0.26, 2.6, 26, 250], "900 K": [0.26, 2.6, 26, 250]}, "second": {"300 K": [0.0096, 0.09, 0.71, 5.8], "600 K": [0.0069, 0.069, 0.67, 7.1], "900 K": [0.0077, 0.071, 0.71, 8.5]}, "third": {"300 K": [0.0075, 0.075, 0.53, null], "600 K": [null, null, null, null], "900 K": [null, null, null, null]}}, "undoped_seebeck_coefficient_microvolt_per_K": {"600 K": -801, "900 K": -568}, "undoped_seebeck_coefficient_with_scattering_by_density_of_states_microvolt_per_K": {"600 K": -1043, "900 K": -713}, "undoped_seebeck_coefficient_by_axis_microvolt_per_K": {"best conducting": {"600 K": -1146, "900 K": -821}, "second": {"600 K": 964, "900 K": 701}, "third": {"600 K": -133, "900 K": 29}}, "undoped_conductivity_over_relaxation_time_1e18_per_ohm_m_s": {"600 K": 0.00012, "900 K": 0.012}, "undoped_conductivity_over_relaxation_time_by_axis_1e18_per_ohm_m_s": {"best conducting": {"600 K": 0.0003, "900 K": 0.031}, "second": {"600 K": 5.5e-05, "900 K": 0.0058}, "third": {"600 K": 9.6e-06, "900 K": 0.00069}}, "undoped_carriers_of_each_sign_per_cm3": {"600 K": 1100000000000000.0, "900 K": 1.2e+17}, "fermi_level_above_the_conduction_band_bottom_eV": {"300 K": [-0.08, -0.02, 0.06, 0.3], "600 K": [-0.23, -0.11, 0.03, 0.29], "900 K": [-0.39, -0.21, -0.02, 0.26]}, "conductivity_mass_in_electron_masses": {"300 K": [0.3, 0.31, 0.31, 0.31], "600 K": [0.31, 0.31, 0.31, 0.32], "900 K": [0.31, 0.31, 0.32, 0.33]}, "seebeck_mass_in_electron_masses": {"300 K": [1.1, 1.1, 1.2, 1.5], "600 K": [1.2, 1.2, 1.2, 1.5], "900 K": [1.3, 1.3, 1.3, 1.5]}, "highest_power_factor_over_relaxation_time_1e10_W_per_m_K2_s": {"300 K": 19, "600 K": 66, "900 K": 120}, "doping_at_that_power_factor_per_cm3": {"300 K": 1e+20, "600 K": 1e+21, "900 K": 1e+21}, "seebeck_coefficient_at_that_power_factor_microvolt_per_K": {"300 K": -129, "600 K": -87, "900 K": -120}, "with_a_coefficient_of_at_least_100_microvolt_per_K": {"highest_power_factor_over_relaxation_time_1e10_W_per_m_K2_s": {"600 K": 59}, "doping_at_that_power_factor_per_cm3": {"600 K": 7e+20}, "seebeck_coefficient_at_that_power_factor_microvolt_per_K": {"600 K": -100}}, "gap_of_these_bands_eV": 1.25}, "structure": {"cell": {"a": 5.288, "b": 3.709, "c": 9.36, "beta": 97.61}, "sites": [["Zr", "2e", 0.2167, 0.25, 0.3536], ["Se", "2e", 0.0512, 0.25, 0.8226], ["Se", "2e", 0.6108, 0.25, 0.8305], ["S", "2e", 0.7375, 0.25, 0.4497]], "relaxed_in": "r²SCAN+rVV10", "starting_structure": "a calculated one from the Open Quantum Materials Database"}, "ground_state": {"method": "r²SCAN+rVV10", "program": "dft", "energy_above_hull_meV_per_atom": 0, "magnetic_order": "none"}, "notes_on_the_results": {"notes": ["The bands are r²SCAN's, corrected by a fit to HSE06's own levels at 42 k-points. Near the edges the fit misses a point that is left out of it by about 3 meV, on average.", "The bands have a gap of 1.25 eV, against a gap of 0.77 eV in r²SCAN with spin–orbit coupling.", "Within 0.3 eV of their bottom, the conduction bands have minima at the zone-boundary point k = (0.5, 0, 0) (one valley) and at the zone-boundary point k = (0.5, 0, −0.5) (one valley, 0.23 eV higher). Here k is in the reciprocal axes of the conventional cell. Valleys with a barrier of under 15 meV between them count as one. Where two bands cross, the interpolation can make the crossing look like a valley.", "The sums count the calculated bands' states within 1.2 eV of the band edges, with BoltzTraP2's limit on the Fermi function's argument (fd._FD_XMAX) set to 60. For the second set, our script finds the mean squared velocity at each energy in bins of 0.005 meV, on up to eight randomly shifted k-meshes.", "BoltzTraP2 interpolated the bands from 1,281 k-points that symmetry leaves distinct, and misses further points near the edges by about 1 meV. The crystal's lattice planes lie up to 9.3 Å apart, so each k-point near a band edge was put on a line of 12 across the zone, at right angles to those planes. As a check, the sums were repeated with lines of half as many, and with a Fourier series that is smoother from one line to the next, each time with other random shifts. That changes the given tables of Seebeck coefficients and conductivities by 1% or less, with a coefficient's size taken as at least 86 μV/K and at most 500. The values along an axis are null wherever it conducts under 2% as well as the best, since the fit's errors of a few meV can exceed the bands' own dispersion along it.", "The undoped values hang on the gap, and the coefficient above all on the assumption that electrons and holes have the same relaxation time. At 600 K they hold only for a perfect crystal, since a real one's defects can outnumber so few carriers. At 300 K so few carriers cross the gap that they aren't given.", "The values without an axis are for grains of all orientations side by side. In so low a symmetry the axes are the conductivity's principal ones, which are found anew at each doping and temperature. It can conduct under 5% as well along the second and along the third as it does at best, so the coefficient there is of little use, and a few carriers of the other sign can set it.", "The highest power factor is sought among the dopings of 10¹⁷ to 10²¹ per cm³ that give the coefficient the carriers' own sign, and leave the Fermi level within 0.5 eV of the gap. At 600 and 900 K it is still rising at one of those limits. At 600 K its coefficient is under 100 μV/K in size, so the carriers' own conduction of heat would leave a poor thermoelectric.", "The remaining notes are on the crystal's structure and ground state.", "At its size, the gap in r²SCAN+rVV10 is typically 20 to 40% too narrow, by our tests, and can be under half the real one."]}, "run_times": {"this_property": ["r²SCAN single point, 2 runs (8 atoms): 6 s (48 k-points) and 12 s (210 k-points) on 4 vCPUs (Intel Xeon).", "r²SCAN single point with band energies, 3 runs (8 atoms, 48 k-points): from 5 s (bands at 10 k-points) to 11 s (bands at 114 k-points) on 4 vCPUs (AMD EPYC), summing to 22 s.", "r²SCAN+SOC single point with band energies, 8 runs (8 atoms, 48 k-points): from 7 s (bands at 12 k-points) to 28 s (bands at 131 k-points) on 16 vCPUs (AMD EPYC), summing to 2.5 min.", "Gaussian-process model of a hybrid's correction to the bands, 3 runs: 2 s each on 4 vCPUs (AMD EPYC), summing to 6 s.", "HSE06+SOC single point with band energies, 2 runs (8 atoms, 30 k-points, light settings): 63 s (bands at 12 k-points) and 68 s (bands at 18 k-points) on 16 vCPUs (AMD EPYC).", "r²SCAN+SOC single point with band energies, 5 runs (8 atoms, 48 k-points, bands at 122 k-points): 28 to 67 s each on 16 vCPUs (Intel Xeon), summing to 3.7 min.", "BoltzTraP2, band interpolation and Boltzmann transport, 3 runs (8 atoms, 11 bands): from 36 s to 78 s (both of those: 1,281 irreducible k-points) on 4 vCPUs (AMD EPYC), summing to 2.9 min.", "BoltzTraP2, band interpolation and search for valleys (8 atoms, 11 bands, 677 irreducible k-points): 30 s on 4 vCPUs (AMD EPYC).", "Together these used 2.5 vCPU-hours."]}}